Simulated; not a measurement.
{"formula": "SrCaZnP2", "space_group": "Cmc2_1", "property": "piezoelectric response", "method": {"name": "r²SCAN, from the Berry phases and stresses of strained cells, the Born charges and the vibrations at Γ, at 0 K", "program": "dft", "known_error": "In our tests of r²SCAN on three crystals like wurtzite, d₃₃ was 2 to 20% from the measured one, and a soft crystal's coefficients, or those whose electrons' and atoms' parts largely cancel, can be much further off."}, "notes": ["The coefficients are the independent ones of one domain, in Voigt's notation, with x along a and y in the plane of a and b. e is for a held strain, and d for a free crystal. Both change sign in the inverted crystal."], "values": {"largest_longitudinal_e_C_per_m2": 0.77, "largest_longitudinal_d_pC_per_N": 16.3, "largest_shear_d_pC_per_N": 31.8, "size_of_hydrostatic_d_pC_per_N": 7.5, "largest_longitudinal_g_mV_m_per_N": 98.7, "largest_thickness_coupling_k2_percent": 5.5, "largest_shear_thickness_coupling_k2_percent": 9.7, "largest_clamped_film_e31f_C_per_m2": 0.91, "largest_harvesting_figure_GPa": 6.2, "e_C_per_m2": {"e15": 0.12, "e24": -0.64, "e31": 0.07, "e32": -0.83, "e33": 0.19}, "d_pC_per_N": {"d15": 3.1, "d24": -24.7, "d31": 3.3, "d32": -22.5, "d33": 11.6}, "elastic_constants_GPa": {"C11": 137, "C12": 29.0, "C13": 22.6, "C22": 57.1, "C23": 31.0, "C33": 69.9, "C44": 25.8, "C55": 37.3, "C66": 37.2}}, "structure": {"cell": {"a": 4.075, "b": 16.369, "c": 7.348}, "sites": [["Sr", "4a", 0, 0.0315, 0], ["Ca", "4a", 0, 0.2065, 0.33], ["Zn", "4a", 0, 0.3789, 0.1061], ["P", "4a", 0, 0.171, 0.7285], ["P", "4a", 0, 0.4235, 0.7988]], "relaxed_in": "r²SCAN", "starting_structure": "a calculated one, made by putting other elements into a structure from the Materials Project or the Crystallography Open Database and relaxing it with the learned potential PET-OMat"}, "ground_state": {"method": "r²SCAN", "program": "dft", "energy_above_hull_meV_per_atom": 62, "magnetic_order": "none"}, "notes_on_the_results": {"notes": ["The longitudinal e is largest in size along (x, y, z) = (0.00, 0.83, 0.55), at −0.77 C/m². Of that, +0.06 comes from the electrons with the atoms held, and −0.83 from the atoms' shifts.", "A plate's most nearly longitudinal thickness vibration has a coupling k² of up to 5.5%, with the plate's normal along (x, y, z) = (0.00, 0.86, 0.50). Along it, the static permittivity with the cell held is 16.7, and the stiffness against stretching is 68 GPa. A shear thickness vibration's k² is up to 9.7%, with the normal along (x, y, z) = (0.00, 0.52, 0.85). Its motion is along (x, y, z) = (0.00, 0.83, −0.56), with an e of 0.52 C/m² in size and a stiffness at zero field of 18.2 GPa. The static permittivity along that normal is 15.7.", "In a film that its substrate holds in the plane, the transverse coefficient e₃₁,f, which is the charge on its faces for a stretch in the plane, is up to 0.91 C/m² in size, with the film's normal along c. With that normal, e₃₁,f is −0.91 C/m² for a stretch along (x, y, z) = (0.00, 1.00, 0.00), against +0.01 for one across that. Of the −0.91, −0.01 comes from the electrons with the atoms held, and −0.90 from the atoms' shifts. The harvesting figure e₃₁,f²/ε is up to 6.2 GPa, with the normal along c, where the film's relative permittivity is 15.1.", "In size, the largest longitudinal d is 16.3 pC/N, along (x, y, z) = (0.00, 0.85, 0.52). The largest voltage coefficient g of a plate with electrodes on its faces, which is d over the free crystal's permittivity, both along its normal, is 98.7 mV m/N, along (x, y, z) = (0.00, 0.85, 0.53). The largest shear coefficient of any cut is 31.8 pC/N in size, with the field along (x, y, z) = (0.00, 0.51, 0.86), and the shear in a plane that contains the field. The hydrostatic coefficient, which is the polarisation that an equal pressure on all sides gives, is 7.5 pC/N in size. For a field along the polar axis, in whichever sense gives the larger result, the least of the three principal strain coefficients is −11.6 pC/N.", "The remaining notes are on the crystal's structure and ground state.", "The crystal lies 62 meV per atom above another structure of this formula, one from OQMD in space group Cmc2_1 too but with its atoms arranged differently.", "At its size, the gap in r²SCAN is typically 20 to 40% too narrow, by our tests, and can be under half the real one."]}, "run_times": {"this_property": ["r²SCAN DFPT Γ-point phonons, permittivity and Born charges with their ground state (10 atoms, 120 k-points, 630-point k-mesh for the density and further k-points of its own for the field's response): 1.8 min on 16 vCPUs (AMD EPYC).", "r²SCAN single point with Berry-phase polarisation (10 atoms, 320 k-points): 50 s on 4 vCPUs (Intel Xeon).", "r²SCAN single point with Berry-phase polarisation, 6 runs (10 atoms, 320 k-points): 12 to 29 s each on 16 vCPUs, summing to 2.0 min.", "Together these used 64 vCPU-minutes."]}}